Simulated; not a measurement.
{"formula": "HgCdSeS", "space_group": "R3m", "property": "point defect", "of": {"defect": "Se on S's site"}, "method": {"name": "HSE06 supercell at one k-point, with the atoms held where r²SCAN+rVV10 left them after a search in PBEsol, and corrected for its size", "program": "VASP 6.6.1, with our DFT code for the band gap and the permittivities, and pydefect 0.10.1 for the correction"}, "notes": ["An electron that might trap itself beside it wasn't sought. Only the nearest neighbours are listed, so longer bonds may be left out.", "The remaining notes are on the crystal's structure and ground state.", "The ground state's two gaps alone don't show whether spin–orbit coupling has inverted the bands."], "caution": "Some of these results are doubtful; see the notes after them.", "values": {"host_band_gap_eV": 0.69, "stable_charges": [0], "transition_levels": []}, "structure": {"cell": {"a": 4.239, "c": 20.782}, "sites": [["Hg", "3a", 0, 0, 0], ["Cd", "3a", 0, 0, 0.4917], ["Se", "3a", 0, 0, 0.6192], ["S", "3a", 0, 0, 0.1227]], "relaxed_in": "r²SCAN+rVV10", "starting_structure": "a calculated one from the Alexandria database"}, "ground_state": {"method": "r²SCAN+rVV10", "program": "our DFT code", "energy_above_hull_meV_per_atom": 37, "magnetic_order": "none"}, "notes_on_the_results": {"notes": ["Charges from +2 to −2 were calculated, in a supercell of 48 atoms whose images lie 11.2 Å apart. There, at one mean-value k-point, away from Γ, VASP relaxed 17 defect structures with PBEsol, and then, with r²SCAN+rVV10, the best at each charge that the defect held. A relaxation stops, often at its first step in the second functional, once it is predicted to gain under 4 meV more in the first or 8 meV in the second, and that gain is counted. One that runs out of steps may have up to 50 meV left. The size correction (after Kumagai and Oba) uses a static permittivity of 13.1 to 15.6 by axis, from our DFT code's perturbation theory with r²SCAN. That functional gives this crystal a direct gap of only 0.21 eV, so the permittivity is a rough one, from a coarse k-mesh that avoids the points of high symmetry.", "VASP then ran HSE06 on one of the defect's structures and on the perfect cell, with the atoms held. Those are the states that were stable in r²SCAN or might become so, and the hybrid hasn't tested any other charge. The valence-band top is the perfect cell's highest level, moved by r²SCAN's step from its k-point to the true top, and the gap of 0.7 eV is HSE06's by our DFT code. These values leave out spin–orbit coupling, which narrows the ground state's gap by 0.08 eV.", "The defect is neutral at every Fermi level, with no level found in the gap. No positive state was found to be stable in the gap. No negative state was found to be stable in the gap.", "Counting from the valence-band top, the study from r²SCAN+rVV10's energies, in the same gap, has no level in the gap.", "At a charge of 0, it has 1 Hg at 2.64 Å and 3 Cd at 2.64 Å, where S had 1 Hg at 2.55 Å and 3 Cd at 2.56 Å.", "The remaining notes are on the crystal's structure and ground state.", "In r²SCAN+rVV10, a gap as narrow as this crystal's is often half the real one, or less."], "on_the_method": {"known_error": "This sort of defect wasn't checked systematically, but donors' levels deeper than 0.1 eV were 0.3 eV from measured ones on average, and anion vacancies' 0.5 eV."}}, "run_times": {"this_property": ["Our DFT code, r²SCAN single point, 2 runs (4 atoms): 6 s (108 k-points) and 12 s (392 k-points) on 4 vCPUs (AMD EPYC).", "Our DFT code, r²SCAN single point with band energies, 4 runs (4 atoms, 242 k-points): from 7 s (bands at 12 k-points) to 20 s (bands at 150 k-points) on 4 vCPUs (AMD EPYC), summing to 45 s.", "Our DFT code, HSE06 single point with band energies, 2 runs (4 atoms, 196 k-points): 29 s (bands at 1 k-point) and 58 s (bands at 3 k-points) on 16 vCPUs (AMD EPYC).", "Our DFT code, r²SCAN single point with band energies (4 atoms, 196 k-points, bands at 4 k-points): 8 s on 4 vCPUs (Intel Xeon Platinum 8488C).", "Our DFT code, r²SCAN DFPT permittivity and Born charges with their ground state (4 atoms, 108 k-points): 4.6 min on 4 vCPUs (Intel Xeon Platinum 8259CL).", "Our DFT code, r²SCAN DFPT Γ-point phonons with their ground state (4 atoms, 108 k-points): 3.9 min on 4 vCPUs (Intel Xeon 6975P-C).", "pydefect, finite-size charge corrections, 14 runs: 1 to 3 s each on 4 vCPUs (AMD EPYC), summing to 37 s.", "Its runs, timed or not, include those on the perfect crystal, and the semilocal search for the defect's structures."]}}